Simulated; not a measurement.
{"formula": "Zn2SeS", "space_group": "P-4m2", "property": "point defect", "of": {"defect": "interstitial H"}, "method": {"name": "DD-RSH-CAM supercell at one k-point, with the atoms held where r²SCAN left them after a search in PBEsol, and corrected for its size", "program": "VASP 6.6.1, with our DFT code for the band gap and the permittivities, and pydefect 0.10.1 for the correction", "known_error": "Hydrogen's levels were 0.13 eV from measured ones on average in eight semiconductors."}, "notes": ["Charges from +1 to −1 were calculated, in a supercell of 48 atoms whose images lie 10.3 Å apart. There, at one mean-value k-point, away from Γ, VASP relaxed eleven defect structures with PBEsol, and then, with r²SCAN, the best at each charge that the defect held. A relaxation stops, often at its first step in the second functional, once it is predicted to gain under 4 meV more in the first or 8 meV in the second, and that gain is counted. One that runs out of steps may have up to 50 meV left. The size correction (after Kumagai and Oba) uses a static permittivity of 9.0.", "VASP then ran DD-RSH-CAM on four of the defect's structures and on the perfect cell, with the atoms held. Those are the states that were stable in r²SCAN or might become so, and the hybrid hasn't tested any other charge. The valence-band top is the perfect cell's highest level, moved by r²SCAN's step from its k-point to the true top, and the gap of 3.4 eV is DD-RSH-CAM's by our DFT code. DD-RSH-CAM's share of exact exchange falls from 100% at short range to 17% at long range, which is the inverse of the crystal's electronic permittivity, and is half way between at 0.4 Å.", "Only its likeliest places were calculated, so a lower one may have been missed. Only the nearest neighbours are listed, so longer bonds may be left out.", "The remaining notes are on the crystal's structure and ground state.", "The gap in r²SCAN is typically 20 to 30% too narrow, by our tests."], "structure": {"cell": {"a": 3.909, "c": 5.527}, "sites": [["Zn", "2g", 0, 0.5, 0.2629], ["Se", "1a", 0, 0, 0], ["S", "1c", 0.5, 0.5, 0.5]], "relaxed_in": "r²SCAN", "starting_structure": "a calculated one from the Materials Project"}, "values": {"host_band_gap_eV": 3.38, "stable_charges": [1, -1], "transition_levels": [{"charges": "+1/-1", "above_valence_band_eV": 2.25, "below_conduction_band_eV": 1.13}]}, "ground_state": {"method": "r²SCAN", "program": "our DFT code", "energy_above_hull_meV_per_atom": 10, "magnetic_order": "none"}, "notes_on_the_results": {"notes": ["As the Fermi level rises through the gap, the defect's charge goes from +1 to −1. (+1/−1) lies 2.25 eV above the valence-band top and 1.13 eV below the conduction-band bottom. It takes more than one electron at once (negative U), and there the charge 0 lies 0.71 eV higher.", "Counting from the valence-band top, the study from r²SCAN's energies, in HSE06's gap of 2.8 eV, has (+1/−1) at 1.80 eV. That puts (+1/−1) 0.96 eV below HSE06's conduction-band bottom.", "At a charge of +1, it has 1 S at 1.36 Å, and one Zn atom has moved 0.8 Å away from it. At a charge of −1, it has 2 Zn at 1.78 to 1.83 Å."]}, "run_times": {"this_property": ["Our DFT code, r²SCAN DFPT permittivity and Born charges with their ground state (4 atoms, 245 k-points, further k-points of its own for the field's response): 27 s on 4 vCPUs (AMD EPYC).", "Our DFT code, RPA@r²SCAN dielectric matrix at one q-point with its ground state (4 atoms, 4 k-points, 758 empty bands, 150 eV screening cutoff): 7 s on 4 vCPUs (AMD EPYC).", "Our DFT code, DD-RSH-CAM single point (4 atoms, 108 k-points): 12 s on 16 vCPUs (Intel Xeon).", "Our DFT code, r²SCAN single point (4 atoms, 96 k-points): 10 s on 4 vCPUs (AMD EPYC 7R43).", "Our DFT code, HSE06 single point (4 atoms, 108 k-points): 9 s on 16 vCPUs (Intel Xeon).", "Our DFT code, r²SCAN single point with band energies (4 atoms, 216 k-points, bands at 4 k-points): 4 s on 4 vCPUs (AMD EPYC 9R45).", "Our DFT code, r²SCAN DFPT Γ-point phonons, permittivity and Born charges with their ground state (4 atoms, 245 k-points, further k-points of its own for the field's response): 20 s on 4 vCPUs (AMD EPYC 9R45).", "pydefect, finite-size charge corrections, 17 runs: 2 to 3 s each on 4 vCPUs, summing to 36 s.", "Its runs, timed or not, include those on the perfect crystal, and the semilocal search for the defect's structures."]}}